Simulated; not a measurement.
{"formula": "Ag2ZnGeSe4", "space_group": "I-4", "property": "point defect", "of": {"defect": "Sr on Ag's site", "site": ["Ag", "2c", 0, 0.5, 0.25]}, "method": {"name": "HSE06 supercell at one k-point, with the atoms held where r²SCAN left them after a search in PBEsol, and corrected for its size", "program": "VASP 6.6.1, with our DFT code for the band gap and the permittivities, and pydefect 0.10.1 for the correction", "known_error": "Twenty donors' levels were 0.13 eV from measured ones on average, but the eight deeper than 0.1 eV were 0.3 off and the worst 1.2."}, "notes": ["Only the nearest neighbours are listed, so longer bonds may be left out.", "A shallow level's depth isn't the hybrid's own, since the model takes its mass and permittivity from the study in r²SCAN.", "The remaining notes are on the crystal's structure and ground state.", "r²SCAN puts Cu's and Ag's filled d levels too high, so such a compound's gap is typically 0.6 to 1.1 eV too narrow, and can close."], "structure": {"cell": {"a": 6.005, "c": 11.012}, "sites": [["Ag", "2a", 0, 0, 0], ["Ag", "2c", 0, 0.5, 0.25], ["Zn", "2b", 0, 0, 0.5], ["Ge", "2d", 0, 0.5, 0.75], ["Se", "8g", 0.2171, 0.2576, 0.6261]], "relaxed_in": "r²SCAN", "starting_structure": "a guess, made by putting other elements into another crystal's structure, and relaxing or resizing it with learned potentials"}, "values": {"host_band_gap_eV": 1.26, "stable_charges": [1, 0], "transition_levels": [{"charges": "+1/0", "above_valence_band_eV": 1.25, "below_conduction_band_eV": 0.01, "kind": "shallow donor"}]}, "ground_state": {"method": "r²SCAN", "program": "our DFT code", "energy_above_hull_meV_per_atom": 0, "magnetic_order": "none"}, "notes_on_the_results": {"notes": ["Charges from +1 to −1 were calculated, in a supercell of 48 atoms whose images lie 11.0 Å apart. There, at one mean-value k-point, away from Γ, VASP relaxed 14 defect structures with PBEsol, and then, with r²SCAN, the best at each charge that the defect held. A relaxation stops, often at its first step in the second functional, once it is predicted to gain under 4 meV more in the first or 8 meV in the second, and that gain is counted. One that runs out of steps may have up to 50 meV left. The size correction (after Kumagai and Oba) uses a static permittivity of 11.1 to 11.2 by axis. Of two sites it is on the one that is lowest at a charge of +1, by 0.33 eV in PBEsol. Its other charges were started only there, and on another site its levels may differ.", "VASP then ran HSE06 on three of the defect's structures and on the perfect cell, with the atoms held. Those are the states that were stable in r²SCAN or might become so, and the hybrid hasn't tested any other charge. The valence-band top is the perfect cell's highest level, moved by r²SCAN's step from its k-point to the true top, and the gap of 1.3 eV is HSE06's by our DFT code.", "As the Fermi level rises through the gap, the defect's charge goes from +1 to 0. (+1/0) is shallow: no deeper state of its electron was found, and a hydrogen-like model with a calculated band mass of 0.12 free-electron masses binds it by roughly 0.013 eV. No negative state was found to be stable in the gap (though the crossing (+1/−1) lies only 0.33 eV inside the conduction band).", "Counting from the valence-band top, the study from r²SCAN's energies, in the same gap, has (+1/0) shallow, about 0.013 eV from the conduction-band bottom by a hydrogen-like model.", "At a charge of +1, it has 4 Se at 2.96 to 3.01 Å, where Ag had 4 Se at 2.67 Å, and lies 0.4 Å off the site."]}, "run_times": {"this_property": ["Our DFT code, r²SCAN single point (8 atoms, 4×4×4 k-mesh): 9 s on 4 vCPUs (AMD EPYC).", "Our DFT code, HSE06 single point with band energies (8 atoms, 75 k-points, bands at 2 k-points): 84 s on 16 vCPUs (AMD EPYC).", "Our DFT code, r²SCAN single point with band energies (8 atoms, 5×5×5 k-mesh, bands at 4 k-points): 14 s on 4 vCPUs (AMD EPYC).", "Our DFT code, r²SCAN DFPT Γ-point phonons, permittivity and Born charges with their ground state (8 atoms, 200 k-points, further k-points of its own for the field's response): 1.9 min on 16 vCPUs (AMD EPYC).", "pydefect, finite-size charge corrections, 16 runs: 2 to 3 s each on 4 vCPUs, summing to 34 s.", "Its runs, timed or not, include those on the perfect crystal, and the semilocal search for the defect's structures."]}}